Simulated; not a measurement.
{"formula": "Sc6SbAs2S3", "space_group": "C2/m", "property": "plasma frequency and Fermi velocity", "method": {"name": "r²SCAN", "program": "The DFT code and BoltzTraP2 26.3.1", "known_error": "In our tests on 28 metals, its plasma frequencies missed the measured ones by 13% in the median and were mostly too high, most of all in the magnets Fe and FeSn, at 1.7 and 2.6 times the measured."}, "notes": ["BoltzTraP2 interpolated the bands from 4730 irreducible k-points. The sums over the Fermi surface are at 300 K, without spin–orbit coupling. The plasma frequency is Drude's, unscreened. All electrons are taken to have one mean free path λ, which isn't calculated. Correlations that make electrons heavier are left out."], "values": {"plasma_frequency_eV": 3.69, "rms_fermi_velocity_1e5_m_per_s": 5.21, "resistivity_times_mean_free_path_1e-16_ohm_m2": 19.8, "lowest_plasma_frequency_eV": 3.12, "highest_plasma_frequency_eV": 4.27, "resistivity_times_mean_free_path_along_best_axis_1e-16_ohm_m2": 15.9, "resistivity_times_mean_free_path_along_worst_axis_1e-16_ohm_m2": 26.0}, "structure": {"cell": {"a": 16.702, "b": 3.821, "c": 7.686, "beta": 103.18}, "sites": [["Sc", "4i", 0.168, 0, 0.5833], ["Sc", "4i", 0.1739, 0, 0.0893], ["Sc", "4i", 0.5002, 0, 0.2725], ["Sb", "2a", 0, 0, 0], ["As", "4i", 0.3331, 0, 0.6661], ["S", "2c", 0, 0, 0.5], ["S", "4i", 0.3343, 0, 0.1677]], "relaxed_in": "r²SCAN", "starting_structure": "a calculated one from the Alexandria database"}, "ground_state": {"method": "r²SCAN", "program": "dft", "energy_above_hull_meV_per_atom": 44, "magnetic_order": "none"}, "notes_on_the_results": {"notes": ["The plasma frequency is 4.27 eV along a, 3.59 along b and 3.12 normal to the ab plane, with a root mean square of 3.69. On their own k-mesh, these sums have 0.38 states per eV and atom at the Fermi level.", "The resistivity times λ is 15.9 × 10⁻¹⁶ Ω m² along a, 20.1 along b and 26.0 normal to the ab plane, with a harmonic mean of 19.8."]}, "run_times": {"this_property": ["r²SCAN single point with band energies, 11 runs (12 atoms, 200 k-points): from 11 s (bands at 86 k-points) to 70 s (bands at 1,968 k-points) on 16 vCPUs (AMD EPYC), summing to 6.1 min.", "BoltzTraP2, band interpolation and Boltzmann transport, 4 runs (12 atoms, 5 bands): from 3 s (86 irreducible k-points) to 18 s (1,968 irreducible k-points) on 4 vCPUs (AMD EPYC), summing to 29 s.", "BoltzTraP2, band interpolation and Boltzmann transport (12 atoms, 5 bands, 4,730 irreducible k-points): 56 s on 32 vCPUs (AMD EPYC).", "Together these used 2.2 vCPU-hours."]}}